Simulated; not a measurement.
{"step": "WBr5* + SiH3* → WBr4* + SiH3Br*", "face": "W(110)", "about": "Part of a network of reactions for the thermal atomic layer deposition of W on itself. The slab was cut from the crystal at rev-vdW-DF2's lattice (a = 3.172 Å), and is 6.7 Å thick, with its lowest 50% of atoms held. In rev-vdW-DF2's tests of this slab with Cl, CO and an adatom, a finer k-mesh than the energies' moved an energy of adsorption by up to 0.04 eV (2.1%), a wider cell (where the site was the same) by 0.010 eV (0.5%), and more held layers by 0.02 eV (0.8%), where the percentages are of those energies' mean size.", "method": "Plane-wave PAW DFT in our DFT code. rev-vdW-DF2 made the structures and vibrations, from starts that learned potentials proposed, and r²SCAN+rVV10, optB88-vdW and RPBE are single points on those structures. optB88-vdW is close kin to rev-vdW-DF2, so their agreement shows little, and RPBE has no dispersion, so it binds large fragments too weakly. A star marks what is adsorbed. Each fragment is alone in its cell on a clean face, where a film that grows is crowded and rough. Energies are electronic, with no zero-point energy unless they say so. The slab is W64, with its lowest 32 atoms held, in a cell of 1.14 nm² by 25 Å, with a dipole correction. Its k-mesh is 3×3 for structures and 3×3 for energies, which are extrapolated from a Gaussian smearing of 0.2 eV. Each energy had a search for lower electronic states. rev-vdW-DF2's also tested for a magnet, and the other methods have spin only where it found one. Reactants and products are each at their lowest found, and apart, from runs that aren't among those timed here. For a metal complex that any cycle doses, a whole silane, H2, O2, O3 and N2O, that is only among the forms in which it lands from the gas.", "search": "The learned potential PET-MAD began 36 scans and 80 guesses with the bonds half made, and refined the lowest.", "known_errors": ["Against 9 binding energies of H, O and small molecules on Ru, Rh and Ir, derived from measurements, the mean absolute error was 0.33 eV (29% of the mean size) in rev-vdW-DF2, 0.49 (43%) in r²SCAN+rVV10, 0.33 (29%) in optB88-vdW and 0.29 (25%) in RPBE. In rev-vdW-DF2, all of them were too strong. RPBE's error is mostly that of NH₃ and two alkanes, which it binds too weakly or not at all. In rev-vdW-DF2, 7 differences between them of over 0.2 eV (0.61 on average) were 25% off, and 100% had the right sign. So rev-vdW-DF2 missed our pass mark (0.2 eV and 25%, with differences under 50% off and 85% right in sign). Trends between faces are barely tested. No measured case had a halogen, a precursor or a large ligand, or was on Mo or a compound.", "In all 26 whole reactions that were checked against tabulated enthalpies (of metal halides, carbonyls and RuO₄), all four methods put the way from the gaseous precursor to the film too far uphill, by a mean 1.6 to 1.9 eV a molecule (47% to 57% of the mean size). Their spread doesn't show this error, and how it's shared among the steps is unknown.", "A random 162 steps were searched again on PET-MAD alone, about three times as hard and from another seed. In rev-vdW-DF2 its top was over 0.1 eV lower (about 14% of a typical barrier) in 24, and that much higher in 11. Only 10 of the lower ones were converged saddles that lead to the products, and those were at most 0.5 eV lower.", "As a test of the program alone, VASP made r²SCAN+rVV10 single points on the same structures for 1099 steps of smaller fragments without spin. Its barriers differed from our DFT code's by a mean 0.004 eV (0.6% of their mean size), and by at most 0.03."], "outcome": "Its barrier is unknown, which doesn't show that the step is slow. The search with the potential found no path from these reactants to these products.", "reaction_energy_eV": {"rev-vdW-DF2": -0.1, "r²SCAN+rVV10": -0.14, "optB88-vdW": -0.08, "RPBE": -0.23, "range": "0.15 eV, 109% of their mean size (0.06 eV without RPBE)", "signs": "agree"}, "run_times": ["a search for a fragment's poses with the learned potential PET-MAD (70 atoms): 844 s on 16 vCPUs (Intel Xeon).", "a search for a step's saddles with the learned potential PET-MAD (74 atoms): 1,616 s on 16 vCPUs (Intel Xeon)."]}